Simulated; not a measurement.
{"formula": "Ag6CuCl8", "space_group": "P-1", "property": "electric field gradients and quadrupole couplings", "method": {"name": "r²SCAN+U+rVV10 (U = 3 eV on Cu)", "program": "dft", "known_error": "In our tests on 74 crystals, none a known magnet or with a U, 83 quadrupole couplings lay typically 10% from the measured ones, but small ones can be far off, and in four salts with nearly degenerate d orbitals Fe's Mössbauer splittings were mostly 1.6 to 3 times too large."}, "notes": ["The gradients are for atoms at rest. Vzz is the tensor's principal value of largest size. A coupling is the size of eQVzz/h, for the isotope's tabulated quadrupole moment Q (Stone, IAEA, INDC(NDS)-0833, 2021). A site's number counts its element's sites in the structure's order.", "The gradients are those of the magnetic state, whose order, uneven filling of the orbitals or slight distortion can give a site a gradient or an asymmetry that the structure's symmetry forbids. Where it makes a site's atoms differ, the largest is given. An NQR line leaves out the hyperfine field of that order, which would split it.", "The remaining notes are on the crystal's structure and ground state.", "In our tests on five chlorides and bromides, the gap in r²SCAN with a U was up to 1.5 eV too narrow.", "r²SCAN+U+rVV10 can choose the wrong magnetic order, or give one to a crystal that really has none.", "Where Cu is beyond divalent, the gap and the moments can be false: r²SCAN with a U gave both to LaCuO₃, whose films are paramagnetic metals (Wang et al., arXiv:2504.07369, 2025)."], "caution": "Some of these results are doubtful; see the notes after them.", "structure": {"cell": {"a": 3.775, "b": 8.141, "c": 11.547, "alpha": 95.07, "beta": 89.66, "gamma": 102.62}, "sites": [["Ag", "2i", 0.3178, 0.6332, 0.112], ["Ag", "2i", 0.6995, 0.3898, 0.5573], ["Ag", "2i", 0.3545, 0.7409, 0.7508], ["Cu", "1a", 0, 0, 0], ["Cl", "2i", 0.1356, 0.2985, 0.0528], ["Cl", "2i", -0.1143, 0.7523, 0.5821], ["Cl", "2i", 0.2285, 0.4077, 0.7268], ["Cl", "2i", 0.3751, 0.9672, 0.146]], "relaxed_in": "r²SCAN+U+rVV10 (U = 3 eV on Cu)", "starting_structure": "a calculated one from the Alexandria database"}, "values": {"sites": {"Ag1": {"Vzz_1e21_V_per_m2": -2.89, "asymmetry": 0.59}, "Ag2": {"Vzz_1e21_V_per_m2": 7.39, "asymmetry": 0.58}, "Ag3": {"Vzz_1e21_V_per_m2": -4.94, "asymmetry": 0.41}, "Cu": {"Vzz_1e21_V_per_m2": -10.7, "asymmetry": 0.03, "Vzz_axis": "at 89° to its shortest bond (to Cl)", "isotope": "63Cu", "quadrupole_coupling_size_MHz": 57.1, "highest_NQR_line_MHz": 28.6}, "Cl1": {"Vzz_1e21_V_per_m2": 9.17, "asymmetry": 0.33, "isotope": "35Cl", "quadrupole_coupling_size_MHz": 18.1, "highest_NQR_line_MHz": 9.22}, "Cl2": {"Vzz_1e21_V_per_m2": -5.98, "asymmetry": 0.38, "isotope": "35Cl", "quadrupole_coupling_size_MHz": 11.8, "highest_NQR_line_MHz": 6.05}, "Cl3": {"Vzz_1e21_V_per_m2": -3.6, "asymmetry": 0.34, "isotope": "35Cl", "quadrupole_coupling_size_MHz": 7.11, "highest_NQR_line_MHz": 3.62}, "Cl4": {"Vzz_1e21_V_per_m2": -9.13, "asymmetry": 0.88, "isotope": "35Cl", "quadrupole_coupling_size_MHz": 18.0, "highest_NQR_line_MHz": 10.1}}}, "ground_state": {"method": "r²SCAN+U+rVV10", "program": "dft", "energy_above_hull_meV_per_atom": 49, "magnetic_order": "antiferromagnetic", "kind_of_order_is_decided_in_this_method": false}, "notes_on_the_results": {"notes": ["By Löwdin's projections, Cu's d orbitals hold 9.52 electrons, and dxy + dx²−y² − (dxz + dyz)/2 − dz² is −0.43, with z along the axis of Vzz. These counts move charge from anions to cations, so they compare only between sites with like neighbours, and to about 0.03 electron. A positive imbalance makes Vzz more positive, but uneven p orbitals, which aren't counted, often outweigh it.", "Where the asymmetry is near 1, Vzz's sign and axis say little.", "The remaining notes are on the crystal's structure and ground state.", "The crystal's relaxation moved far from the starting structure.", "The magnetic order is undecided, since the lowest states are too close to rank with confidence.", "The electrons with a U may settle in several states, and this is the lowest that a search found in this cell."]}, "run_times": {"this_property": ["r²SCAN+U+rVV10 single point with electric field gradients (30 atoms, 64 k-points, spin-polarised): 99 s on 16 vCPUs (Intel Xeon).", "r²SCAN+U+rVV10 single point (30 atoms, 64 k-points, spin-polarised): 3.7 min on 16 vCPUs (Intel Xeon).", "Together these used 86 vCPU-minutes."]}}